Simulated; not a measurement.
{"series": "XPS lines: the passivants of one bond (at Si6–Si144, one of the stack's own Si–Si bonds) in a stack of SiO₂ on Si(001), by the passivant", "what_changes": "the passivant. The atom with the hole differs too, as each member says", "about": "These values are gathered from the members' own records, and the series may have further members that aren't given here. A pair of members is compared in the methods that have both. The methods disagree on it if two put it in opposite orders, each by more than any stated margin, and it's otherwise too close to tell if one is within that margin. Signs are counted likewise. A percentage is null where the mean size is within the margin. Agreement between methods doesn't show that they're right.", "quantities": [{"quantity": "the change that the defect makes in an atom's O 1s binding energy, in eV, with the defect in charge 0", "methods_and_checks": ["XPS binding energies by ΔSCF in VASP 6.6.1, with plane waves to 420 eV and PAW potentials, in the screened hybrid HSE06, the meta-GGA r²SCAN and the GGA PBEsol, each self-consistent. A binding energy is the total energy with one core electron taken from one atom, less the ground state's, with the atoms held. The valence electrons relax about the hole. The hole is spherical and has no spin, and the other core electrons are frozen, so there are no multiplets, spin–orbit splittings, satellites or widths. The structures were relaxed beforehand in our DFT code's HSE06. The runs have the one k-point (¼, ¼, ¼). The electron leaves the cell, and the hole's periodic images are removed by this study's own solution of Komsa and Pasquarello's model, with the layers' calculated optical permittivities. That leaves a lone hole at its nearest interface, with the thick layer on each side going on for ever, and with any layer of under 8.5 Å between them as it is. No layer has free carriers. The defect has the lowest form that a search found near its site, from starts that were built by rule or proposed by learned potentials. It's named as it was built, and its bonds show what it became. Only a few of the added and near atoms have a hole. Most near ones were picked for a bond to an added atom or for the largest change of their potential in our DFT code, so they aren't typical. Each charge has the spin that a search for lower electronic states found in our DFT code, and keeps it with the hole. Of the charges that stayed at the defect, those given are up to three that HSE06 has lowest as the Fermi level crosses the gap of Si, with the one at its top, and the neutral one of a bare O vacancy. None under −4 was tried, and those over +4 only for some impurities and added protons. The defect's own images are removed by that model too, with static permittivities, and its cell is lined up with the clean stack at the far atoms. Each binding energy is calculated as a difference from the same line in a gas, and put on an absolute scale by the measured O 1s at 539.9 eV in H₂O (as given in Huang, J. Chem. Theory Comput., 20, 7990, 2024). A shift uses no measured value. The valence edge of Si is its bulk's, at the layer's middle in the clean stack, in each functional's own bands, and a crystal's includes spin–orbit coupling. Its distance from this cell's last filled level is our DFT code's, with r²SCAN's for PBEsol. A measurement from the Fermi level is higher by that level's height over the edge. Against measurements, this study's HSE06 values (r²SCAN's at metals) were off on average by 0.32 eV (28.4%) in 55 shifts of atoms at interfaces or defects (with the right sign in 50 of the 51 of 0.3 eV or more), 0.33 eV (12.1%) in 16 shifts between layers (with the right sign in 16 of the 16 of 0.3 eV or more) and 0.42 eV (42% of a typical shift of 1 eV) in 38 lines counted from another element's or from a metal's Fermi level. Our marks are 25% with nine right signs in ten for each of the first two groups, and 0.5 eV for the third. By those, the first misses. Without GeO₂'s values, whose miss led us to change Ge's PAW file, the first group was 0.29 eV (26.6%) off, and the first misses. 49 more measured values have no calculated one. A measured peak's assignment to a bonding is itself often inferred, and some were measured on another shell, as Ga's and Ge's 3d. Of the shifts in the first two groups, O's 12 were 0.50 eV (32.1%) off. As a test of the frozen core, HSE06's shifts between gas molecules were set against all-electron ΔSCF in PySCF: O 1s was, on average over 15 shifts, 0.02 eV (1%) off. Each value is one atom's, in one small model, and atoms of one bonding differ by a few tenths of an eV in a glass. The core is frozen but for the hole."], "members": [{"member": "one of the stack's own Si–Si bonds, with 2 F, 1.1 Å into the amorphous SiO₂ from interface 2: O206, 1.5 Å from the defect's centre, with bonds to two Si", "note": "With the defect in charge 0, Si144 lies 1.4 Å from its own site in the clean stack.", "HSE06": 0.17, "r²SCAN": 0.15, "PBEsol": 0.16}, {"member": "one of the stack's own Si–Si bonds, with 2 H, 1.2 Å into the amorphous SiO₂ from interface 2: O206, 1.5 Å from the defect's centre, with bonds to two Si", "HSE06": 0.01, "r²SCAN": 0.0, "PBEsol": 0.01}], "agreement": {"margin": 0.1, "all methods": {"on_each_member's_sign": {"agree": 1, "disagree": 0, "too_close_to_tell": 1}, "on_each_pair's_order": {"agree": 1, "disagree": 0}}, "r²SCAN against HSE06": {"on_each_member's_sign": {"agree": 1, "disagree": 0, "too_close_to_tell": 1}, "on_each_pair's_order": {"agree": 1, "disagree": 0}, "mean_difference": -0.015, "mean_absolute_difference_as_percent_of_the_mean_size": null, "mean_absolute_difference_in_changes_between_members_as_percent_of_their_mean_size": 6.3}, "PBEsol against HSE06": {"on_each_member's_sign": {"agree": 1, "disagree": 0, "too_close_to_tell": 1}, "on_each_pair's_order": {"agree": 1, "disagree": 0}, "mean_difference": -0.005, "mean_absolute_difference_as_percent_of_the_mean_size": null, "mean_absolute_difference_in_changes_between_members_as_percent_of_their_mean_size": 6.3}}}, {"quantity": "the change that the defect makes in an atom's Si 2p binding energy, in eV, with the defect in charge 0", "methods_and_checks": ["XPS binding energies by ΔSCF in VASP 6.6.1, with plane waves to 420 eV and PAW potentials, in the screened hybrid HSE06, the meta-GGA r²SCAN and the GGA PBEsol, each self-consistent. A binding energy is the total energy with one core electron taken from one atom, less the ground state's, with the atoms held. The valence electrons relax about the hole. The hole is spherical and has no spin, and the other core electrons are frozen, so there are no multiplets, spin–orbit splittings, satellites or widths. The structures were relaxed beforehand in our DFT code's HSE06. The runs have the one k-point (¼, ¼, ¼). The electron leaves the cell, and the hole's periodic images are removed by this study's own solution of Komsa and Pasquarello's model, with the layers' calculated optical permittivities. That leaves a lone hole at its nearest interface, with the thick layer on each side going on for ever, and with any layer of under 8.5 Å between them as it is. No layer has free carriers. The defect has the lowest form that a search found near its site, from starts that were built by rule or proposed by learned potentials. It's named as it was built, and its bonds show what it became. Only a few of the added and near atoms have a hole. Most near ones were picked for a bond to an added atom or for the largest change of their potential in our DFT code, so they aren't typical. Each charge has the spin that a search for lower electronic states found in our DFT code, and keeps it with the hole. Of the charges that stayed at the defect, those given are up to three that HSE06 has lowest as the Fermi level crosses the gap of Si, with the one at its top, and the neutral one of a bare O vacancy. None under −4 was tried, and those over +4 only for some impurities and added protons. The defect's own images are removed by that model too, with static permittivities, and its cell is lined up with the clean stack at the far atoms. Each binding energy is calculated as a difference from the same line in a gas, and put on an absolute scale by the measured Si 2p at 107.3 eV in SiH₄ (as given in Ozaki, arXiv:1607.05544, 2016). A shift uses no measured value. The valence edge of Si is its bulk's, at the layer's middle in the clean stack, in each functional's own bands, and a crystal's includes spin–orbit coupling. Its distance from this cell's last filled level is our DFT code's, with r²SCAN's for PBEsol. A measurement from the Fermi level is higher by that level's height over the edge. Against measurements, this study's HSE06 values (r²SCAN's at metals) were off on average by 0.32 eV (28.4%) in 55 shifts of atoms at interfaces or defects (with the right sign in 50 of the 51 of 0.3 eV or more), 0.33 eV (12.1%) in 16 shifts between layers (with the right sign in 16 of the 16 of 0.3 eV or more) and 0.42 eV (42% of a typical shift of 1 eV) in 38 lines counted from another element's or from a metal's Fermi level. Our marks are 25% with nine right signs in ten for each of the first two groups, and 0.5 eV for the third. By those, the first misses. Without GeO₂'s values, whose miss led us to change Ge's PAW file, the first group was 0.29 eV (26.6%) off, and the first misses. 49 more measured values have no calculated one. A measured peak's assignment to a bonding is itself often inferred, and some were measured on another shell, as Ga's and Ge's 3d. Of the shifts in the first two groups, Si's 36 were 0.20 eV (10.8%) off. As a test of the frozen core, HSE06's shifts between gas molecules were set against all-electron ΔSCF in PySCF: Si 2p was, on average over 5 shifts, 0.26 eV (12%) too large. Each value is one atom's, in one small model, and atoms of one bonding differ by a few tenths of an eV in a glass. The core is frozen but for the hole."], "members": [{"member": "one of the stack's own Si–Si bonds, with 2 F, 1.1 Å into the amorphous SiO₂ from interface 2: Si144, bonded to the added F, with bonds to three O and one F", "note": "With the defect in charge 0, Si144 lies 1.4 Å from its own site in the clean stack.", "HSE06": 1.36, "r²SCAN": 1.38, "PBEsol": 1.25}, {"member": "one of the stack's own Si–Si bonds, with 2 F, 1.1 Å into the amorphous SiO₂ from interface 2: Si6, bonded to the added F, with bonds to two Si, one F and one O", "note": "With the defect in charge 0, Si144 lies 1.4 Å from its own site in the clean stack.", "HSE06": 0.99, "r²SCAN": 1.01, "PBEsol": 0.89}, {"member": "one of the stack's own Si–Si bonds, with 2 H, 1.2 Å into the amorphous SiO₂ from interface 2: Si144, bonded to the added H, with bonds to three O and one H", "HSE06": 0.37, "r²SCAN": 0.4, "PBEsol": 0.35}, {"member": "one of the stack's own Si–Si bonds, with 2 H, 1.2 Å into the amorphous SiO₂ from interface 2: Si6, bonded to the added H, with bonds to two Si, one H and one O", "HSE06": -0.08, "r²SCAN": -0.04, "PBEsol": -0.09}], "agreement": {"margin": 0.1, "all methods": {"on_each_member's_sign": {"agree": 3, "disagree": 0, "too_close_to_tell": 1}, "on_each_pair's_order": {"agree": 6, "disagree": 0}}, "r²SCAN against HSE06": {"on_each_member's_sign": {"agree": 3, "disagree": 0, "too_close_to_tell": 1}, "on_each_pair's_order": {"agree": 6, "disagree": 0}, "mean_difference": 0.0275, "mean_absolute_difference_as_percent_of_the_mean_size": 3.9, "mean_absolute_difference_in_changes_between_members_as_percent_of_their_mean_size": 1.4}, "PBEsol against HSE06": {"on_each_member's_sign": {"agree": 3, "disagree": 0, "too_close_to_tell": 1}, "on_each_pair's_order": {"agree": 6, "disagree": 0}, "mean_difference": -0.06, "mean_absolute_difference_as_percent_of_the_mean_size": 8.6, "mean_absolute_difference_in_changes_between_members_as_percent_of_their_mean_size": 7.7}}}, {"quantity": "the change that the defect makes in an atom's O 1s binding energy, in eV, with the defect in charge +1", "methods_and_checks": ["XPS binding energies by ΔSCF in VASP 6.6.1, with plane waves to 420 eV and PAW potentials, in the screened hybrid HSE06, the meta-GGA r²SCAN and the GGA PBEsol, each self-consistent. A binding energy is the total energy with one core electron taken from one atom, less the ground state's, with the atoms held. The valence electrons relax about the hole. The hole is spherical and has no spin, and the other core electrons are frozen, so there are no multiplets, spin–orbit splittings, satellites or widths. The structures were relaxed beforehand in our DFT code's HSE06. The runs have the one k-point (¼, ¼, ¼). The electron leaves the cell, and the hole's periodic images are removed by this study's own solution of Komsa and Pasquarello's model, with the layers' calculated optical permittivities. That leaves a lone hole at its nearest interface, with the thick layer on each side going on for ever, and with any layer of under 8.5 Å between them as it is. No layer has free carriers. The defect has the lowest form that a search found near its site, from starts that were built by rule or proposed by learned potentials. It's named as it was built, and its bonds show what it became. Only a few of the added and near atoms have a hole. Most near ones were picked for a bond to an added atom or for the largest change of their potential in our DFT code, so they aren't typical. Each charge has the spin that a search for lower electronic states found in our DFT code, and keeps it with the hole. Of the charges that stayed at the defect, those given are up to three that HSE06 has lowest as the Fermi level crosses the gap of Si, with the one at its top, and the neutral one of a bare O vacancy. None under −4 was tried, and those over +4 only for some impurities and added protons. The defect's own images are removed by that model too, with static permittivities, and its cell is lined up with the clean stack at the far atoms. Each binding energy is calculated as a difference from the same line in a gas, and put on an absolute scale by the measured O 1s at 539.9 eV in H₂O (as given in Huang, J. Chem. Theory Comput., 20, 7990, 2024). A shift uses no measured value. The valence edge of Si is its bulk's, at the layer's middle in the clean stack, in each functional's own bands, and a crystal's includes spin–orbit coupling. Its distance from this cell's last filled level is our DFT code's, with r²SCAN's for PBEsol. A measurement from the Fermi level is higher by that level's height over the edge. Against measurements, this study's HSE06 values (r²SCAN's at metals) were off on average by 0.32 eV (28.4%) in 55 shifts of atoms at interfaces or defects (with the right sign in 50 of the 51 of 0.3 eV or more), 0.33 eV (12.1%) in 16 shifts between layers (with the right sign in 16 of the 16 of 0.3 eV or more) and 0.42 eV (42% of a typical shift of 1 eV) in 38 lines counted from another element's or from a metal's Fermi level. Our marks are 25% with nine right signs in ten for each of the first two groups, and 0.5 eV for the third. By those, the first misses. Without GeO₂'s values, whose miss led us to change Ge's PAW file, the first group was 0.29 eV (26.6%) off, and the first misses. 49 more measured values have no calculated one. A measured peak's assignment to a bonding is itself often inferred, and some were measured on another shell, as Ga's and Ge's 3d. Of the shifts in the first two groups, O's 12 were 0.50 eV (32.1%) off. As a test of the frozen core, HSE06's shifts between gas molecules were set against all-electron ΔSCF in PySCF: O 1s was, on average over 15 shifts, 0.02 eV (1%) off. Each value is one atom's, in one small model, and atoms of one bonding differ by a few tenths of an eV in a glass. The core is frozen but for the hole."], "members": [{"member": "one of the stack's own Si–Si bonds, with F, 0.2 Å into the amorphous SiO₂ from interface 2: O184, 2.6 Å from the defect's centre, with bonds to two Si", "HSE06": 1.39, "r²SCAN": 1.35, "PBEsol": 1.27}, {"member": "one of the stack's own Si–Si bonds, with H, 0.1 Å into the Si from interface 2: O188, 3.2 Å from the defect's centre, with bonds to two Si", "note": "With the defect in charge +1, the passivant has left the defect's own atoms, and bonds to Si1 and Si9; the named bond is still whole, and another has broken.", "HSE06": 0.83, "r²SCAN": 0.75, "PBEsol": 0.65}], "agreement": {"margin": 0.1, "all methods": {"on_each_member's_sign": {"agree": 2, "disagree": 0}, "on_each_pair's_order": {"agree": 1, "disagree": 0}}, "r²SCAN against HSE06": {"on_each_member's_sign": {"agree": 2, "disagree": 0}, "on_each_pair's_order": {"agree": 1, "disagree": 0}, "mean_difference": -0.06, "mean_absolute_difference_as_percent_of_the_mean_size": 5.4, "mean_absolute_difference_in_changes_between_members_as_percent_of_their_mean_size": 7.1}, "PBEsol against HSE06": {"on_each_member's_sign": {"agree": 2, "disagree": 0}, "on_each_pair's_order": {"agree": 1, "disagree": 0}, "mean_difference": -0.15, "mean_absolute_difference_as_percent_of_the_mean_size": 13.5, "mean_absolute_difference_in_changes_between_members_as_percent_of_their_mean_size": 10.7}}}, {"quantity": "the change that the defect makes in an atom's Si 2p binding energy, in eV, with the defect in charge +1", "methods_and_checks": ["XPS binding energies by ΔSCF in VASP 6.6.1, with plane waves to 420 eV and PAW potentials, in the screened hybrid HSE06, the meta-GGA r²SCAN and the GGA PBEsol, each self-consistent. A binding energy is the total energy with one core electron taken from one atom, less the ground state's, with the atoms held. The valence electrons relax about the hole. The hole is spherical and has no spin, and the other core electrons are frozen, so there are no multiplets, spin–orbit splittings, satellites or widths. The structures were relaxed beforehand in our DFT code's HSE06. The runs have the one k-point (¼, ¼, ¼). The electron leaves the cell, and the hole's periodic images are removed by this study's own solution of Komsa and Pasquarello's model, with the layers' calculated optical permittivities. That leaves a lone hole at its nearest interface, with the thick layer on each side going on for ever, and with any layer of under 8.5 Å between them as it is. No layer has free carriers. The defect has the lowest form that a search found near its site, from starts that were built by rule or proposed by learned potentials. It's named as it was built, and its bonds show what it became. Only a few of the added and near atoms have a hole. Most near ones were picked for a bond to an added atom or for the largest change of their potential in our DFT code, so they aren't typical. Each charge has the spin that a search for lower electronic states found in our DFT code, and keeps it with the hole. Of the charges that stayed at the defect, those given are up to three that HSE06 has lowest as the Fermi level crosses the gap of Si, with the one at its top, and the neutral one of a bare O vacancy. None under −4 was tried, and those over +4 only for some impurities and added protons. The defect's own images are removed by that model too, with static permittivities, and its cell is lined up with the clean stack at the far atoms. Each binding energy is calculated as a difference from the same line in a gas, and put on an absolute scale by the measured Si 2p at 107.3 eV in SiH₄ (as given in Ozaki, arXiv:1607.05544, 2016). A shift uses no measured value. The valence edge of Si is its bulk's, at the layer's middle in the clean stack, in each functional's own bands, and a crystal's includes spin–orbit coupling. Its distance from this cell's last filled level is our DFT code's, with r²SCAN's for PBEsol. A measurement from the Fermi level is higher by that level's height over the edge. Against measurements, this study's HSE06 values (r²SCAN's at metals) were off on average by 0.32 eV (28.4%) in 55 shifts of atoms at interfaces or defects (with the right sign in 50 of the 51 of 0.3 eV or more), 0.33 eV (12.1%) in 16 shifts between layers (with the right sign in 16 of the 16 of 0.3 eV or more) and 0.42 eV (42% of a typical shift of 1 eV) in 38 lines counted from another element's or from a metal's Fermi level. Our marks are 25% with nine right signs in ten for each of the first two groups, and 0.5 eV for the third. By those, the first misses. Without GeO₂'s values, whose miss led us to change Ge's PAW file, the first group was 0.29 eV (26.6%) off, and the first misses. 49 more measured values have no calculated one. A measured peak's assignment to a bonding is itself often inferred, and some were measured on another shell, as Ga's and Ge's 3d. Of the shifts in the first two groups, Si's 36 were 0.20 eV (10.8%) off. As a test of the frozen core, HSE06's shifts between gas molecules were set against all-electron ΔSCF in PySCF: Si 2p was, on average over 5 shifts, 0.26 eV (12%) too large. Each value is one atom's, in one small model, and atoms of one bonding differ by a few tenths of an eV in a glass. The core is frozen but for the hole."], "members": [{"member": "one of the stack's own Si–Si bonds, with F, 0.2 Å into the amorphous SiO₂ from interface 2: Si144, bonded to the added F, with bonds to three O and one F", "HSE06": 2.7, "r²SCAN": 2.68, "PBEsol": 2.44}, {"member": "one of the stack's own Si–Si bonds, with F, 0.2 Å into the amorphous SiO₂ from interface 2: Si6, bonded to the added F, with bonds to two Si, one F and one O", "HSE06": 1.95, "r²SCAN": 1.9, "PBEsol": 1.66}, {"member": "one of the stack's own Si–Si bonds, with H, 0.1 Å into the Si from interface 2: Si6, 2.0 Å from the defect's centre, with bonds to three Si and one O", "note": "With the defect in charge +1, the passivant has left the defect's own atoms, and bonds to Si1 and Si9; the named bond is still whole, and another has broken.", "HSE06": 0.45, "r²SCAN": 0.42, "PBEsol": 0.37}, {"member": "one of the stack's own Si–Si bonds, with H, 0.1 Å into the Si from interface 2: Si9, bonded to the added H, with bonds to two Si, one H and one O", "note": "With the defect in charge +1, the passivant has left the defect's own atoms, and bonds to Si1 and Si9; the named bond is still whole, and another has broken.", "HSE06": 1.11}], "agreement": {"margin": 0.1, "all methods": {"on_each_member's_sign": {"agree": 3, "disagree": 0}, "on_each_pair's_order": {"agree": 3, "disagree": 0}}, "r²SCAN against HSE06": {"on_each_member's_sign": {"agree": 3, "disagree": 0}, "on_each_pair's_order": {"agree": 3, "disagree": 0}, "mean_difference": -0.0333, "mean_absolute_difference_as_percent_of_the_mean_size": 2.0, "mean_absolute_difference_in_changes_between_members_as_percent_of_their_mean_size": 1.3}, "PBEsol against HSE06": {"on_each_member's_sign": {"agree": 3, "disagree": 0}, "on_each_pair's_order": {"agree": 3, "disagree": 0}, "mean_difference": -0.21, "mean_absolute_difference_as_percent_of_the_mean_size": 12.4, "mean_absolute_difference_in_changes_between_members_as_percent_of_their_mean_size": 9.3}}}, {"quantity": "the change that the defect makes in an atom's O 1s binding energy, in eV, with the defect in charge −1", "methods_and_checks": ["XPS binding energies by ΔSCF in VASP 6.6.1, with plane waves to 420 eV and PAW potentials, in the screened hybrid HSE06, the meta-GGA r²SCAN and the GGA PBEsol, each self-consistent. A binding energy is the total energy with one core electron taken from one atom, less the ground state's, with the atoms held. The valence electrons relax about the hole. The hole is spherical and has no spin, and the other core electrons are frozen, so there are no multiplets, spin–orbit splittings, satellites or widths. The structures were relaxed beforehand in our DFT code's HSE06. The runs have the one k-point (¼, ¼, ¼). The electron leaves the cell, and the hole's periodic images are removed by this study's own solution of Komsa and Pasquarello's model, with the layers' calculated optical permittivities. That leaves a lone hole at its nearest interface, with the thick layer on each side going on for ever, and with any layer of under 8.5 Å between them as it is. No layer has free carriers. The defect has the lowest form that a search found near its site, from starts that were built by rule or proposed by learned potentials. It's named as it was built, and its bonds show what it became. Only a few of the added and near atoms have a hole. Most near ones were picked for a bond to an added atom or for the largest change of their potential in our DFT code, so they aren't typical. Each charge has the spin that a search for lower electronic states found in our DFT code, and keeps it with the hole. Of the charges that stayed at the defect, those given are up to three that HSE06 has lowest as the Fermi level crosses the gap of Si, with the one at its top, and the neutral one of a bare O vacancy. None under −4 was tried, and those over +4 only for some impurities and added protons. The defect's own images are removed by that model too, with static permittivities, and its cell is lined up with the clean stack at the far atoms. Each binding energy is calculated as a difference from the same line in a gas, and put on an absolute scale by the measured O 1s at 539.9 eV in H₂O (as given in Huang, J. Chem. Theory Comput., 20, 7990, 2024). A shift uses no measured value. The valence edge of Si is its bulk's, at the layer's middle in the clean stack, in each functional's own bands, and a crystal's includes spin–orbit coupling. Its distance from this cell's last filled level is our DFT code's, with r²SCAN's for PBEsol. A measurement from the Fermi level is higher by that level's height over the edge. Against measurements, this study's HSE06 values (r²SCAN's at metals) were off on average by 0.32 eV (28.4%) in 55 shifts of atoms at interfaces or defects (with the right sign in 50 of the 51 of 0.3 eV or more), 0.33 eV (12.1%) in 16 shifts between layers (with the right sign in 16 of the 16 of 0.3 eV or more) and 0.42 eV (42% of a typical shift of 1 eV) in 38 lines counted from another element's or from a metal's Fermi level. Our marks are 25% with nine right signs in ten for each of the first two groups, and 0.5 eV for the third. By those, the first misses. Without GeO₂'s values, whose miss led us to change Ge's PAW file, the first group was 0.29 eV (26.6%) off, and the first misses. 49 more measured values have no calculated one. A measured peak's assignment to a bonding is itself often inferred, and some were measured on another shell, as Ga's and Ge's 3d. Of the shifts in the first two groups, O's 12 were 0.50 eV (32.1%) off. As a test of the frozen core, HSE06's shifts between gas molecules were set against all-electron ΔSCF in PySCF: O 1s was, on average over 15 shifts, 0.02 eV (1%) off. Each value is one atom's, in one small model, and atoms of one bonding differ by a few tenths of an eV in a glass. The core is frozen but for the hole."], "members": [{"member": "one of the stack's own Si–Si bonds, with F, 0.3 Å into the amorphous SiO₂ from interface 2: O184, 2.2 Å from the defect's centre, with bonds to two Si", "note": "With the defect in charge −1, the passivant has left the defect's own atoms, and bonds to Si9.", "HSE06": -0.5, "r²SCAN": -0.48, "PBEsol": -0.43}, {"member": "one of the stack's own Si–Si bonds, with H, 0.3 Å into the amorphous SiO₂ from interface 2: O188, 3.7 Å from the defect's centre, with bonds to two Si", "note": "With the defect in charge −1, the passivant has left the defect's own atoms, and bonds to Si9.", "HSE06": -1.27, "r²SCAN": -1.23, "PBEsol": -1.13}], "agreement": {"margin": 0.1, "all methods": {"on_each_member's_sign": {"agree": 2, "disagree": 0}, "on_each_pair's_order": {"agree": 1, "disagree": 0}}, "r²SCAN against HSE06": {"on_each_member's_sign": {"agree": 2, "disagree": 0}, "on_each_pair's_order": {"agree": 1, "disagree": 0}, "mean_difference": 0.03, "mean_absolute_difference_as_percent_of_the_mean_size": 3.4, "mean_absolute_difference_in_changes_between_members_as_percent_of_their_mean_size": 2.6}, "PBEsol against HSE06": {"on_each_member's_sign": {"agree": 2, "disagree": 0}, "on_each_pair's_order": {"agree": 1, "disagree": 0}, "mean_difference": 0.105, "mean_absolute_difference_as_percent_of_the_mean_size": 11.9, "mean_absolute_difference_in_changes_between_members_as_percent_of_their_mean_size": 9.1}}}, {"quantity": "the change that the defect makes in an atom's Si 2p binding energy, in eV, with the defect in charge −1", "methods_and_checks": ["XPS binding energies by ΔSCF in VASP 6.6.1, with plane waves to 420 eV and PAW potentials, in the screened hybrid HSE06, the meta-GGA r²SCAN and the GGA PBEsol, each self-consistent. A binding energy is the total energy with one core electron taken from one atom, less the ground state's, with the atoms held. The valence electrons relax about the hole. The hole is spherical and has no spin, and the other core electrons are frozen, so there are no multiplets, spin–orbit splittings, satellites or widths. The structures were relaxed beforehand in our DFT code's HSE06. The runs have the one k-point (¼, ¼, ¼). The electron leaves the cell, and the hole's periodic images are removed by this study's own solution of Komsa and Pasquarello's model, with the layers' calculated optical permittivities. That leaves a lone hole at its nearest interface, with the thick layer on each side going on for ever, and with any layer of under 8.5 Å between them as it is. No layer has free carriers. The defect has the lowest form that a search found near its site, from starts that were built by rule or proposed by learned potentials. It's named as it was built, and its bonds show what it became. Only a few of the added and near atoms have a hole. Most near ones were picked for a bond to an added atom or for the largest change of their potential in our DFT code, so they aren't typical. Each charge has the spin that a search for lower electronic states found in our DFT code, and keeps it with the hole. Of the charges that stayed at the defect, those given are up to three that HSE06 has lowest as the Fermi level crosses the gap of Si, with the one at its top, and the neutral one of a bare O vacancy. None under −4 was tried, and those over +4 only for some impurities and added protons. The defect's own images are removed by that model too, with static permittivities, and its cell is lined up with the clean stack at the far atoms. Each binding energy is calculated as a difference from the same line in a gas, and put on an absolute scale by the measured Si 2p at 107.3 eV in SiH₄ (as given in Ozaki, arXiv:1607.05544, 2016). A shift uses no measured value. The valence edge of Si is its bulk's, at the layer's middle in the clean stack, in each functional's own bands, and a crystal's includes spin–orbit coupling. Its distance from this cell's last filled level is our DFT code's, with r²SCAN's for PBEsol. A measurement from the Fermi level is higher by that level's height over the edge. Against measurements, this study's HSE06 values (r²SCAN's at metals) were off on average by 0.32 eV (28.4%) in 55 shifts of atoms at interfaces or defects (with the right sign in 50 of the 51 of 0.3 eV or more), 0.33 eV (12.1%) in 16 shifts between layers (with the right sign in 16 of the 16 of 0.3 eV or more) and 0.42 eV (42% of a typical shift of 1 eV) in 38 lines counted from another element's or from a metal's Fermi level. Our marks are 25% with nine right signs in ten for each of the first two groups, and 0.5 eV for the third. By those, the first misses. Without GeO₂'s values, whose miss led us to change Ge's PAW file, the first group was 0.29 eV (26.6%) off, and the first misses. 49 more measured values have no calculated one. A measured peak's assignment to a bonding is itself often inferred, and some were measured on another shell, as Ga's and Ge's 3d. Of the shifts in the first two groups, Si's 36 were 0.20 eV (10.8%) off. As a test of the frozen core, HSE06's shifts between gas molecules were set against all-electron ΔSCF in PySCF: Si 2p was, on average over 5 shifts, 0.26 eV (12%) too large. Each value is one atom's, in one small model, and atoms of one bonding differ by a few tenths of an eV in a glass. The core is frozen but for the hole."], "members": [{"member": "one of the stack's own Si–Si bonds, with F, 0.3 Å into the amorphous SiO₂ from interface 2: Si144, 1.3 Å from the defect's centre, with bonds to three O and one Si", "note": "With the defect in charge −1, the passivant has left the defect's own atoms, and bonds to Si9.", "HSE06": -0.5, "r²SCAN": -0.49, "PBEsol": -0.43}, {"member": "one of the stack's own Si–Si bonds, with F, 0.3 Å into the amorphous SiO₂ from interface 2: Si6, 1.7 Å from the defect's centre, with bonds to three Si and one O", "note": "With the defect in charge −1, the passivant has left the defect's own atoms, and bonds to Si9.", "HSE06": -0.43, "r²SCAN": -0.41, "PBEsol": -0.36}, {"member": "one of the stack's own Si–Si bonds, with H, 0.3 Å into the amorphous SiO₂ from interface 2: Si1, 3.9 Å from the defect's centre, with bonds to three Si and one H", "note": "With the defect in charge −1, the passivant has left the defect's own atoms, and bonds to Si9.", "HSE06": -1.18, "r²SCAN": -1.13, "PBEsol": -1.0}, {"member": "one of the stack's own Si–Si bonds, with H, 0.3 Å into the amorphous SiO₂ from interface 2: Si6, 1.8 Å from the defect's centre, with bonds to three Si and one O", "note": "With the defect in charge −1, the passivant has left the defect's own atoms, and bonds to Si9.", "HSE06": -0.43, "r²SCAN": -0.41, "PBEsol": -0.36}, {"member": "one of the stack's own Si–Si bonds, with H, 0.3 Å into the amorphous SiO₂ from interface 2: Si9, bonded to the added H, with bonds to three Si, one H and one O", "note": "With the defect in charge −1, the passivant has left the defect's own atoms, and bonds to Si9.", "HSE06": -0.89, "r²SCAN": -0.87, "PBEsol": -0.81}], "agreement": {"margin": 0.1, "all methods": {"on_each_member's_sign": {"agree": 5, "disagree": 0}, "on_each_pair's_order": {"agree": 7, "disagree": 0, "too_close_to_tell": 3}}, "r²SCAN against HSE06": {"on_each_member's_sign": {"agree": 5, "disagree": 0}, "on_each_pair's_order": {"agree": 7, "disagree": 0, "too_close_to_tell": 3}, "mean_difference": 0.024, "mean_absolute_difference_as_percent_of_the_mean_size": 3.5, "mean_absolute_difference_in_changes_between_members_as_percent_of_their_mean_size": 4.1}, "PBEsol against HSE06": {"on_each_member's_sign": {"agree": 5, "disagree": 0}, "on_each_pair's_order": {"agree": 7, "disagree": 0, "too_close_to_tell": 3}, "mean_difference": 0.094, "mean_absolute_difference_as_percent_of_the_mean_size": 13.7, "mean_absolute_difference_in_changes_between_members_as_percent_of_their_mean_size": 11.7}}}]}